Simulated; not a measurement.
{"formula": "Mg3FeSi2O8", "space_group": "Pmc2_1", "property": "effective masses", "method": {"name": "r²SCAN+U without spin–orbit coupling or phonons, as the bare bands' conductivity masses, averaged over each edge's carriers at 300 K", "program": "The DFT code and BoltzTraP2 26.3.1"}, "notes": ["A carrier's mass is the harmonic mean over directions.", "The distance to the next band is the least at one k-point, among the states within 0.1 eV of the edge.", "The moments are held in their order, which a real crystal may have lost at 300 K. Another order, even of nearly the same energy, can halve or double a heavy mass.", "Values are capped at 50 mₑ. A heavier mass is only rough, and the interpolation's noise can make it far too light.", "These masses can depend strongly on the U, and with the same U two codes differed by a quarter in one of our tests. Real carriers in such a crystal may hop as small polarons, which are left out.", "The remaining notes are on the crystal's structure and ground state.", "In our tests on oxides, the gap in r²SCAN with a U missed measured ones by 0.5 eV on average, and was about as often too wide as too narrow.", "r²SCAN+U can choose the wrong magnetic order, or give one to a crystal that really has none."], "caution": "Some of these results are doubtful; see the notes after them.", "values": {"electron_mass_mₑ": 0.6, "electron_masses_by_direction_mₑ": {"along c": 0.59, "along b": 0.61, "along a": 0.62}, "electron_density_of_states_mass_mₑ": 0.56, "effective_density_of_conduction_states_at_300_K_per_cm3": 1.1e+19, "distance_to_the_next_conduction_band_of_its_spin_eV": 0.29, "hole_mass_mₑ": "over 50", "hole_masses_by_direction_mₑ": {"along c": "over 50", "along a": "over 50", "along b": "over 50"}, "hole_density_of_states_mass_mₑ": 35, "effective_density_of_valence_states_at_300_K_per_cm3": 5.2e+21, "distance_to_the_next_valence_band_of_its_spin_eV": 0.0}, "structure": {"cell": {"a": 6.029, "b": 4.757, "c": 10.269}, "sites": [["Mg", "2a", 0, 0.2418, 0], ["Mg", "4c", 0.2502, 0.2518, 0.2773], ["Fe", "2b", 0.5, 0.2691, 0.5557], ["Si", "2a", 0, 0.3212, 0.6846], ["Si", "2b", 0.5, 0.1717, 0.8714], ["O", "2a", 0, 0.018, 0.1858], ["O", "2a", 0, 0.4712, 0.8301], ["O", "2b", 0.5, 0.0195, 0.7263], ["O", "2b", 0.5, 0.4892, 0.3633], ["O", "4c", 0.2129, 0.4726, 0.6142], ["O", "4c", 0.2803, 0.0289, 0.9387]], "relaxed_in": "r²SCAN+U (U = 2.5 eV on Fe)", "starting_structure": "a calculated one from the Materials Project"}, "ground_state": {"method": "r²SCAN+U", "program": "dft", "energy_above_hull_meV_per_atom": 1, "magnetic_order": "antiferromagnetic"}, "notes_on_the_results": {"notes": ["Holes: 1500 mₑ along c, 1700 along a and 3700 along b, with a harmonic mean of 1900. Their density-of-states mass, with all bands and valleys, is 35.2 mₑ. At the edge's own wavevector, the next band of its spin lies 0.01 eV lower. Among the states within 0.1 eV of the edge, that vertical distance falls to zero.", "The magnetic cell is twice as large as the crystal's primitive cell. That folds the bands, so the next band can be the same one, brought from another wavevector."], "on_the_method": {"known_error": "We have no test on magnets or on bands as narrow as its holes', whose masses depend strongly on the functional and the U, and whose real carriers often hop as small polarons."}}, "run_times": {"this_property": ["r²SCAN+U single point with band energies, 5 runs (56 atoms, 60 k-points, spin-polarised): from 85 s (bands at 26 k-points) to 10 min (bands at 320 k-points) on 16 vCPUs (AMD EPYC), summing to 24 min.", "BoltzTraP2, band interpolation and Boltzmann transport (56 atoms, 8 bands, 123 irreducible k-points): 3 s on 4 vCPUs (Intel Xeon).", "Together these used 6.5 vCPU-hours."]}}